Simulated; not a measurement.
{"series": "the step Si–Si + H₂ → Si–H + H–Si, at the O vacancy of amorphous SiO₂ in a stack of Al-doped HfO₂/SiO₂ on Si(001), by its depth at interface 2, the first interface of SiO₂ with HfO₂", "what_changes": "its depth, and with it the local bonds and strain, which differ from site to site", "about": "These values are gathered from the members' own records, and the series may have further members that aren't given here. A pair of members is compared in the methods that have both. The methods disagree on it if two put it in opposite orders, each by more than any stated margin, and it's otherwise too close to tell if one is within that margin. Signs are counted likewise. A percentage is null where the mean size is within the margin. Agreement between methods doesn't show that they're right.", "quantities": [{"quantity": "the barrier from the start, in eV", "methods_and_checks": ["Plane-wave PAW DFT, with waves that fade out about a cutoff of 510 eV and end at 561, the one k-point (¼, ¼, ¼) and 0.01 eV of Gaussian smearing. A learned potential proposed each route, and r²SCAN and HSE06 each relaxed its ends and its elastic band, unless a member's note says otherwise. The other hybrids are single points on HSE06's path, and the other functionals on r²SCAN's. Each member has its own lowest route, so the partner atoms can differ, as well as what the series changes. A route has a start and an end. Each is this route's own local minimum, with the reactants or the products side by side, and their lowest form can lie well under it. A site alone was relaxed once from the clean stack's structure, with no search for lower forms. Against 10 measured activation energies of H₂'s reaction with dangling bonds and of the H's loss, with zero-point terms, HSE06 was 0.35 eV off on average (16% of their size). That missed our marks, but beat predicting no change between like cases. The others' mean misses were: HISS 0.36 eV (17%), r²SCAN 0.39 eV (18%). At the Si and Ge of a channel, its barriers counted from H₂ in the gas were on average 0.33 eV too low (21%), and its energies to free an H atom 0.48 eV too high (18%). Some of the measured barriers count from H₂ dissolved in the oxide, which could move that first error by 0.1 eV (6%) either way. Those are all in Si, SiGe, SiC or SiO₂, and no other material's, passivant's or step's energy was checked."], "members": [{"member": "at a depth of 0.8 Å (O267, which was bonded to four O)", "note": "In HSE06 the program warned that an end may lie above its minimum, which would make the barrier from it too low. In HSE06 and r²SCAN an atom over 5 Å away moves by over 0.4 Å between the ends, so the energies may include a change in the stack itself. In HSE06 the path passes a well of at least 0.43 eV, so it is more than one step, and only one of its tops was climbed. In HSE06 the path dips at least 0.16 eV under its end on that side of the top, so the barrier from that dip is higher.", "HSE06": 2.65, "HISS": 2.87, "r²SCAN": 2.64, "r²SCAN+rVV10": 2.63, "RPBE": 2.66}, {"member": "at a depth of 2.3 Å (O167, which was bonded to four O)", "note": "In HSE06 the program warned that an end may lie above its minimum, which would make the barrier from it too low. In HSE06 the path dips at least 0.06 eV under its start on that side of the top, so the barrier from that dip is higher. The two paths differ in whether O124–Hf218 changes, so some of the functionals' spread may come from that.", "HSE06": 1.86, "HISS": 1.97, "r²SCAN": 1.82, "r²SCAN+rVV10": 1.82, "RPBE": 1.84}], "agreement": {"margin": 0.05, "all methods": {"on_each_member's_sign": {"agree": 2, "disagree": 0}, "on_each_pair's_order": {"agree": 1, "disagree": 0}}, "HISS against HSE06": {"on_each_member's_sign": {"agree": 2, "disagree": 0}, "on_each_pair's_order": {"agree": 1, "disagree": 0}, "mean_difference": 0.165, "mean_absolute_difference_as_percent_of_the_mean_size": 7.3, "mean_absolute_difference_in_changes_between_members_as_percent_of_their_mean_size": 13.9}, "r²SCAN against HSE06": {"on_each_member's_sign": {"agree": 2, "disagree": 0}, "on_each_pair's_order": {"agree": 1, "disagree": 0}, "mean_difference": -0.025, "mean_absolute_difference_as_percent_of_the_mean_size": 1.1, "mean_absolute_difference_in_changes_between_members_as_percent_of_their_mean_size": 3.8}, "r²SCAN+rVV10 against HSE06": {"on_each_member's_sign": {"agree": 2, "disagree": 0}, "on_each_pair's_order": {"agree": 1, "disagree": 0}, "mean_difference": -0.03, "mean_absolute_difference_as_percent_of_the_mean_size": 1.3, "mean_absolute_difference_in_changes_between_members_as_percent_of_their_mean_size": 2.5}, "RPBE against HSE06": {"on_each_member's_sign": {"agree": 2, "disagree": 0}, "on_each_pair's_order": {"agree": 1, "disagree": 0}, "mean_difference": -0.005, "mean_absolute_difference_as_percent_of_the_mean_size": 0.7, "mean_absolute_difference_in_changes_between_members_as_percent_of_their_mean_size": 3.8}}}, {"quantity": "the reverse barrier, in eV", "methods_and_checks": ["Plane-wave PAW DFT, with waves that fade out about a cutoff of 510 eV and end at 561, the one k-point (¼, ¼, ¼) and 0.01 eV of Gaussian smearing. A learned potential proposed each route, and r²SCAN and HSE06 each relaxed its ends and its elastic band, unless a member's note says otherwise. The other hybrids are single points on HSE06's path, and the other functionals on r²SCAN's. Each member has its own lowest route, so the partner atoms can differ, as well as what the series changes. A route has a start and an end. Each is this route's own local minimum, with the reactants or the products side by side, and their lowest form can lie well under it. A site alone was relaxed once from the clean stack's structure, with no search for lower forms. Against 10 measured activation energies of H₂'s reaction with dangling bonds and of the H's loss, with zero-point terms, HSE06 was 0.35 eV off on average (16% of their size). That missed our marks, but beat predicting no change between like cases. The others' mean misses were: HISS 0.36 eV (17%), r²SCAN 0.39 eV (18%). At the Si and Ge of a channel, its barriers counted from H₂ in the gas were on average 0.33 eV too low (21%), and its energies to free an H atom 0.48 eV too high (18%). Some of the measured barriers count from H₂ dissolved in the oxide, which could move that first error by 0.1 eV (6%) either way. Those are all in Si, SiGe, SiC or SiO₂, and no other material's, passivant's or step's energy was checked."], "members": [{"member": "at a depth of 0.8 Å (O267, which was bonded to four O)", "note": "In HSE06 the program warned that an end may lie above its minimum, which would make the barrier from it too low. In HSE06 and r²SCAN an atom over 5 Å away moves by over 0.4 Å between the ends, so the energies may include a change in the stack itself. In HSE06 the path passes a well of at least 0.43 eV, so it is more than one step, and only one of its tops was climbed. In HSE06 the path dips at least 0.16 eV under its end on that side of the top, so the barrier from that dip is higher.", "HSE06": 2.83, "HISS": 3.17, "r²SCAN": 2.86, "r²SCAN+rVV10": 2.89, "RPBE": 2.48}, {"member": "at a depth of 2.3 Å (O167, which was bonded to four O)", "note": "In HSE06 the program warned that an end may lie above its minimum, which would make the barrier from it too low. In HSE06 the path dips at least 0.06 eV under its start on that side of the top, so the barrier from that dip is higher. The two paths differ in whether O124–Hf218 changes, so some of the functionals' spread may come from that.", "HSE06": 2.78, "HISS": 3.06, "r²SCAN": 2.74, "r²SCAN+rVV10": 2.74, "RPBE": 2.43}], "agreement": {"margin": 0.05, "all methods": {"on_each_member's_sign": {"agree": 2, "disagree": 0}, "on_each_pair's_order": {"agree": 0, "disagree": 0, "too_close_to_tell": 1}}, "HISS against HSE06": {"on_each_member's_sign": {"agree": 2, "disagree": 0}, "on_each_pair's_order": {"agree": 0, "disagree": 0, "too_close_to_tell": 1}, "mean_difference": 0.31, "mean_absolute_difference_as_percent_of_the_mean_size": 11.1, "mean_absolute_difference_in_changes_between_members_as_percent_of_their_mean_size": 120.0}, "r²SCAN against HSE06": {"on_each_member's_sign": {"agree": 2, "disagree": 0}, "on_each_pair's_order": {"agree": 0, "disagree": 0, "too_close_to_tell": 1}, "mean_difference": -0.005, "mean_absolute_difference_as_percent_of_the_mean_size": 1.2, "mean_absolute_difference_in_changes_between_members_as_percent_of_their_mean_size": 140.0}, "r²SCAN+rVV10 against HSE06": {"on_each_member's_sign": {"agree": 2, "disagree": 0}, "on_each_pair's_order": {"agree": 0, "disagree": 0, "too_close_to_tell": 1}, "mean_difference": 0.01, "mean_absolute_difference_as_percent_of_the_mean_size": 1.8, "mean_absolute_difference_in_changes_between_members_as_percent_of_their_mean_size": 200.0}, "RPBE against HSE06": {"on_each_member's_sign": {"agree": 2, "disagree": 0}, "on_each_pair's_order": {"agree": 0, "disagree": 0, "too_close_to_tell": 1}, "mean_difference": -0.35, "mean_absolute_difference_as_percent_of_the_mean_size": 12.5, "mean_absolute_difference_in_changes_between_members_as_percent_of_their_mean_size": 0.0}}}, {"quantity": "the reaction energy, in eV", "methods_and_checks": ["Plane-wave PAW DFT, with waves that fade out about a cutoff of 510 eV and end at 561, the one k-point (¼, ¼, ¼) and 0.01 eV of Gaussian smearing. A learned potential proposed each route, and r²SCAN and HSE06 each relaxed its ends and its elastic band, unless a member's note says otherwise. The other hybrids are single points on HSE06's path, and the other functionals on r²SCAN's. Each member has its own lowest route, so the partner atoms can differ, as well as what the series changes. A route has a start and an end. Each is this route's own local minimum, with the reactants or the products side by side, and their lowest form can lie well under it. A site alone was relaxed once from the clean stack's structure, with no search for lower forms. Against 10 measured activation energies of H₂'s reaction with dangling bonds and of the H's loss, with zero-point terms, HSE06 was 0.35 eV off on average (16% of their size). That missed our marks, but beat predicting no change between like cases. The others' mean misses were: HISS 0.36 eV (17%), r²SCAN 0.39 eV (18%). At the Si and Ge of a channel, its barriers counted from H₂ in the gas were on average 0.33 eV too low (21%), and its energies to free an H atom 0.48 eV too high (18%). Some of the measured barriers count from H₂ dissolved in the oxide, which could move that first error by 0.1 eV (6%) either way. Those are all in Si, SiGe, SiC or SiO₂, and no other material's, passivant's or step's energy was checked."], "members": [{"member": "at a depth of 0.8 Å (O267, which was bonded to four O)", "note": "In HSE06 the program warned that an end may lie above its minimum, which would make the barrier from it too low. In HSE06 and r²SCAN an atom over 5 Å away moves by over 0.4 Å between the ends, so the energies may include a change in the stack itself. In HSE06 the path passes a well of at least 0.43 eV, so it is more than one step, and only one of its tops was climbed. In HSE06 the path dips at least 0.16 eV under its end on that side of the top, so the barrier from that dip is higher.", "HSE06": -0.18, "HISS": -0.3, "r²SCAN": -0.23, "r²SCAN+rVV10": -0.26, "RPBE": 0.18}, {"member": "at a depth of 2.3 Å (O167, which was bonded to four O)", "note": "In HSE06 the program warned that an end may lie above its minimum, which would make the barrier from it too low. In HSE06 the path dips at least 0.06 eV under its start on that side of the top, so the barrier from that dip is higher. The two paths differ in whether O124–Hf218 changes, so some of the functionals' spread may come from that.", "HSE06": -0.91, "HISS": -1.1, "r²SCAN": -0.91, "r²SCAN+rVV10": -0.92, "RPBE": -0.59}], "agreement": {"margin": 0.05, "all methods": {"on_each_member's_sign": {"agree": 1, "disagree": 1}, "on_each_pair's_order": {"agree": 1, "disagree": 0}}, "HISS against HSE06": {"on_each_member's_sign": {"agree": 2, "disagree": 0}, "on_each_pair's_order": {"agree": 1, "disagree": 0}, "mean_difference": -0.155, "mean_absolute_difference_as_percent_of_the_mean_size": 28.4, "mean_absolute_difference_in_changes_between_members_as_percent_of_their_mean_size": 9.6}, "r²SCAN against HSE06": {"on_each_member's_sign": {"agree": 2, "disagree": 0}, "on_each_pair's_order": {"agree": 1, "disagree": 0}, "mean_difference": -0.025, "mean_absolute_difference_as_percent_of_the_mean_size": 4.6, "mean_absolute_difference_in_changes_between_members_as_percent_of_their_mean_size": 6.8}, "r²SCAN+rVV10 against HSE06": {"on_each_member's_sign": {"agree": 2, "disagree": 0}, "on_each_pair's_order": {"agree": 1, "disagree": 0}, "mean_difference": -0.045, "mean_absolute_difference_as_percent_of_the_mean_size": 8.3, "mean_absolute_difference_in_changes_between_members_as_percent_of_their_mean_size": 9.6}, "RPBE against HSE06": {"on_each_member's_sign": {"agree": 1, "disagree": 1}, "on_each_pair's_order": {"agree": 1, "disagree": 0}, "mean_difference": 0.34, "mean_absolute_difference_as_percent_of_the_mean_size": 62.4, "mean_absolute_difference_in_changes_between_members_as_percent_of_their_mean_size": 5.5}}}, {"quantity": "the top's height over the separated reactants, with the site neutral, any molecule in the gas and any carrier at the band edge of Si, in eV", "methods_and_checks": ["Plane-wave PAW DFT, with waves that fade out about a cutoff of 510 eV and end at 561, the one k-point (¼, ¼, ¼) and 0.01 eV of Gaussian smearing. A learned potential proposed each route, and r²SCAN and HSE06 each relaxed its ends and its elastic band, unless a member's note says otherwise. The other hybrids are single points on HSE06's path, and the other functionals on r²SCAN's. Each member has its own lowest route, so the partner atoms can differ, as well as what the series changes. A route has a start and an end. Each is this route's own local minimum, with the reactants or the products side by side, and their lowest form can lie well under it. A site alone was relaxed once from the clean stack's structure, with no search for lower forms. Against 10 measured activation energies of H₂'s reaction with dangling bonds and of the H's loss, with zero-point terms, HSE06 was 0.35 eV off on average (16% of their size). That missed our marks, but beat predicting no change between like cases. The others' mean misses were: HISS 0.36 eV (17%), r²SCAN 0.39 eV (18%). At the Si and Ge of a channel, its barriers counted from H₂ in the gas were on average 0.33 eV too low (21%), and its energies to free an H atom 0.48 eV too high (18%). Some of the measured barriers count from H₂ dissolved in the oxide, which could move that first error by 0.1 eV (6%) either way. Those are all in Si, SiGe, SiC or SiO₂, and no other material's, passivant's or step's energy was checked."], "members": [{"member": "at a depth of 0.8 Å (O267, which was bonded to four O)", "note": "In HSE06 the program warned that an end may lie above its minimum, which would make the barrier from it too low. In HSE06 and r²SCAN an atom over 5 Å away moves by over 0.4 Å between the ends, so the energies may include a change in the stack itself. In HSE06 the path passes a well of at least 0.43 eV, so it is more than one step, and only one of its tops was climbed. In HSE06 the path dips at least 0.16 eV under its end on that side of the top, so the barrier from that dip is higher.", "HSE06": 2.84, "HISS": 3.02, "r²SCAN": 2.77, "r²SCAN+rVV10": 2.66, "RPBE": 3.08}, {"member": "at a depth of 2.3 Å (O167, which was bonded to four O)", "note": "In HSE06 the program warned that an end may lie above its minimum, which would make the barrier from it too low. In HSE06 the path dips at least 0.06 eV under its start on that side of the top, so the barrier from that dip is higher. The two paths differ in whether O124–Hf218 changes, so some of the functionals' spread may come from that.", "HSE06": 1.95, "HISS": 2.03, "r²SCAN": 1.91, "r²SCAN+rVV10": 1.8, "RPBE": 2.25}], "agreement": {"margin": 0.05, "all methods": {"on_each_member's_sign": {"agree": 2, "disagree": 0}, "on_each_pair's_order": {"agree": 1, "disagree": 0}}, "HISS against HSE06": {"on_each_member's_sign": {"agree": 2, "disagree": 0}, "on_each_pair's_order": {"agree": 1, "disagree": 0}, "mean_difference": 0.13, "mean_absolute_difference_as_percent_of_the_mean_size": 5.4, "mean_absolute_difference_in_changes_between_members_as_percent_of_their_mean_size": 11.2}, "r²SCAN against HSE06": {"on_each_member's_sign": {"agree": 2, "disagree": 0}, "on_each_pair's_order": {"agree": 1, "disagree": 0}, "mean_difference": -0.055, "mean_absolute_difference_as_percent_of_the_mean_size": 2.3, "mean_absolute_difference_in_changes_between_members_as_percent_of_their_mean_size": 3.4}, "r²SCAN+rVV10 against HSE06": {"on_each_member's_sign": {"agree": 2, "disagree": 0}, "on_each_pair's_order": {"agree": 1, "disagree": 0}, "mean_difference": -0.165, "mean_absolute_difference_as_percent_of_the_mean_size": 6.9, "mean_absolute_difference_in_changes_between_members_as_percent_of_their_mean_size": 3.4}, "RPBE against HSE06": {"on_each_member's_sign": {"agree": 2, "disagree": 0}, "on_each_pair's_order": {"agree": 1, "disagree": 0}, "mean_difference": 0.27, "mean_absolute_difference_as_percent_of_the_mean_size": 11.3, "mean_absolute_difference_in_changes_between_members_as_percent_of_their_mean_size": 6.7}}}]}